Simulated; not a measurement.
{"formula": "KCuScSe3", "space_group": "P2_1/m", "property": "optical response and colour of a metal", "method": {"name": "r²SCAN+rVV10", "program": "dft", "known_error": "In our tests on 21 metals, its reflectance near 633 nm missed the measured one by 4 percentage points in the median, but by 19 to 28 in copper, TiN and AuAl₂, and in an earlier test by 38 in VN."}, "notes": ["The spectrum is that of independent particles, without local fields or spin–orbit coupling. The free electrons' damping isn't calculated, but taken as 0.1 eV. The transitions between bands are smeared by 0.1 eV, and their lifetimes, which would smooth peaks and dips, are left out.", "A reflectance is a flat surface's at normal incidence, and the colour is that of its mirror reflection in daylight. They and ε are means over polarisations. The film is free-standing and has that mean ε, and the sunlight is AM1.5G. The sphere is far smaller than the wavelength, and a value for a range is a mean over photon energy. The dip is the lowest clear local minimum from 390 to 750 nm, and its place is only rough.", "The lowest plasmon is taken as the first energy at which ε₁ rises through zero with an ε₂ under 2, or under 5 if that zero is sharp. The strongest peak of energy loss can lie far higher. Over 8 eV ε₁ often grazes zero, so the plasmon can be many eV wide, and another zero could have counted. Its energy hasn't been tested against measurement."], "structure": {"cell": {"a": 8.833, "b": 3.838, "c": 9.4, "beta": 111.71}, "sites": [["K", "2e", 0.2122, 0.25, 0.2414], ["Cu", "2e", 0.0817, 0.25, 0.598], ["Sc", "2e", 0.6751, 0.25, 0.1433], ["Se", "2e", 0.1143, 0.25, 0.8622], ["Se", "2e", 0.5324, 0.25, 0.8377], ["Se", "2e", 0.7877, 0.25, 0.4628]], "relaxed_in": "r²SCAN+rVV10", "starting_structure": "a calculated one from the Alexandria database"}, "values": {"unscreened_plasma_energy_of_free_electrons_eV": 1.98, "least_unscreened_plasma_energy_over_polarisations_eV": 0.26, "polarisation_of_plasmon_and_onset": "in the direction in which the crystal conducts best", "lowest_plasmon_eV": 15.04, "interband_onset_eV": null, "reflectance_percent": {"450 nm": 23, "550 nm": 17, "633 nm": 16, "650 nm": 15}, "permittivity_at_633_nm": {"ε1": 4.6, "ε2": 2.0}, "dip_in_reflectance": {"wavelength_nm": 710, "reflectance_percent": 13}, "interband_ε2": {"0.5 eV": 16, "0.75 eV": 6.5, "1 eV": 3.3, "1.25 eV": 2.4, "1.5 eV": 2.7, "2 eV": 1.9, "3 eV": 3.4, "5 eV": 5.7}, "colour_CIELAB": {"L*": 50, "a*": -4, "b*": -10, "C*": 11}, "sunlight_absorbed_by_an_opaque_piece_percent": 74, "daylight_through_a_10_nm_film_percent": 76, "width_of_hyperbolic_range_eV": 0.84, "absorption_of_a_small_sphere_in_water_um2_per_um3": {"400 to 700 nm": 9.4, "700 to 1350 nm": 13}, "mean_interband_ε2_from_800_to_2500_nm": 4.9}, "ground_state": {"method": "r²SCAN+rVV10", "program": "dft", "energy_above_hull_meV_per_atom": 30, "magnetic_order": "none"}, "notes_on_the_results": {"notes": ["The free electrons' plasma energy is 1.98 eV (2.8 along b, 1.9 at 52° from c and 0.3 at 31° from a). The plasmon is given for light polarised in the direction in which the crystal conducts best. That polarisation's ε₁ first rises through zero at 1.31 eV, but with an ε₂ of 2.4 that is too damped to count as a plasmon. With such a loss a zero counts only if its width is under a fifth of its energy, and this one's width is 0.38 eV. The lowest zero that is sharp, or has little loss, is the plasmon at 15.04 eV.", "Up to 8 eV, the mean ε₂ of the transitions between bands has local peaks of 5.2 at 2.6 eV, 6.6 at 4.8 eV and 6.1 at 5.8 eV. For light polarised in the direction in which the crystal conducts best, the ε₂ of the transitions between bands is already over 1 at 0.3 eV, the lowest energy that is looked at, so no onset is given. A clear window, in which it stays under 1 just above the plasmon, is looked for only where the plasmon lies under 5 eV.", "At 633 nm, depending on the polarisation, the reflectance runs from 12 to 18%, a contrast of 6 points.", "Between 0.5 and 5 eV, a small sphere of it in water absorbs with its most prominent peak at 1.10 eV, where its cross-section for each volume is 23 μm² per μm³ and ε is −3.8 + 3.3i for the polarisation that absorbs most. By 5 eV that cross-section has risen further, to 40. The sphere's plasmon needs ε₁ near −3.5 and a small ε₂.", "From 0.3 eV, the lowest energy that is looked at, to 1.14 eV the crystal is hyperbolic: ε₁ is negative for one polarisation and positive for another, and in both larger in size than ε₂. The loss matters least at 0.40 eV, where ε is −48 + 23i along b and 7.2 + 2.7i at 30° from a. Its upper end is set by the negative ε₁, and just beyond it ε is −2.7 + 2.7i along b."]}, "run_times": {"this_property": ["r²SCAN+rVV10 single point with independent-particle optics (12 atoms, 216 k-points, 108-point k-mesh for the optics, 181 bands, k·p interpolation between the k-points): 63 s on 16 vCPUs (Intel Xeon)."]}}